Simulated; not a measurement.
{"formula": "LaAgOSe", "space_group": "P4/nmm", "property": "lattice thermal conductivity", "of": {"temperature_K": 600}, "method": {"name": "the phonons' Boltzmann equation with three-phonon, four-phonon and isotope scattering, and wave-like tunnelling between branches, on forces from r²SCAN", "program": "The DFT code, phono3py 4.13 and FourPhonon 1.3, with our own scripts for the force constants", "known_error": "In our tests near 300 K, some in PBEsol, crystals that were too anharmonic for this method or had imaginary modes came out at 0.3 to 4 times the measured value."}, "notes": ["The crystal is taken as perfectly ordered, and any mixing of its elements on one kind of site, as in a solid solution, would usually lower the conductivity, and greatly if their masses differ widely.", "Wavevectors q are in the reciprocal axes of the conventional cell.", "The remaining notes are on the crystal's structure and ground state.", "r²SCAN puts Cu's and Ag's filled d levels too high, so such a compound's gap is typically 0.6 to 1.1 eV too narrow, and can close."], "caution": "Some of these results are doubtful; see the notes after them.", "values": {"conductivity_W_per_m_K": null}, "structure": {"origin_choice": 2, "cell": {"a": 4.129, "c": 9.42}, "sites": [["Ag", "2a", 0.75, 0.25, 0], ["La", "2c", 0.25, 0.25, 0.3718], ["O", "2b", 0.75, 0.25, 0.5], ["Se", "2c", 0.25, 0.25, 0.8036]], "relaxed_in": "r²SCAN", "starting_structure": "a calculated one from the Open Quantum Materials Database"}, "ground_state": {"method": "r²SCAN", "program": "dft", "energy_above_hull_meV_per_atom": 0, "magnetic_order": "none"}, "notes_on_the_results": {"notes": ["The conductivity isn't settled, since at 600 K the calculated widths of its phonons are on average 16.5% of their frequencies, counting none as over 100%, and we trust this perturbation theory only up to 8%. Without four-phonon scattering, whose calculated rates are unsure once they are so high, the mean width would be 10.6%. The fitted force constants give no imaginary phonon.", "The solution itself came to 0.96 W/(m K), as a mean over directions. That and the figures below may be far off, and count as no values. In our tests, crystals that were too anharmonic mostly came out at 0.4 to 0.9 times their measured conductivities, but CuI at 4 times. The force constants were fitted to the forces in 90 randomly displaced supercells, with Born charges found by perturbation theory with r²SCAN.", "By direction, the solution came to 1.27 W/(m K) in the plane of a and b, and 0.35 along c.", "The heat capacity is 2.02 MJ/(m³ K). In displacements as large as classical thermal motion's, the cubic forces are 25% of the harmonic ones. The strongest bonds set that figure, which says little of a loosely held atom. Over all the modes, most of which carry little heat, the phonons' widths are on average 16.5% of their frequencies, and would be 10.6% without four-phonon scattering. Four-phonon collisions make 21% of the scattering of those that carry the heat.", "Half of the heat is carried by phonons below 272 cm⁻¹, and nine tenths below 398, in a spectrum that reaches 522 and whose widest gap runs from 201 to 267. Half is carried by free paths of over 1.4 nm, in modes that hold 8.5% of the heat capacity. Half is carried by phonons that are faster than 2.4 km/s, and half by those that live longer than 0.47 ps. These medians follow whichever modes still carry the heat, so more scattering can raise them. Those figures are of the mean over directions. In the worst one, half of the heat is carried by modes that hold 0.12% of the heat capacity, and the carriers' velocities have a median component that way of 2.2 km/s, and their lifetimes a median of 2.8 ps. In the best, those are 4.3%, 1.9 km/s and 0.46 ps.", "By frequency, in steps of 50 cm⁻¹ from zero, the shares of the heat are 21, 17, 9, 3, 0, 5, 23, 12, 4 and 5%. By branch, counted from the lowest at each wavevector, the first 6 carry 8, 7, 6, 3, 3 and 2%, and the other 18 together 70%.", "These are the 8 modes with the largest shares of the heat on this mesh of 1,183 wavevectors, each with its number of equivalent wavevectors, its frequency, speed and lifetime, and their joint share: branch 21 at q = (1/13, 0, 1/7), ×8, 347 cm⁻¹, 12 km/s, 0.50 ps, 1.8%; branch 3 at q = (0, 0, 1/7), ×2, 17 cm⁻¹, 3.4 km/s, 19 ps, 1.8%; branch 3 at q = (1/13, 0, 0), ×4, 27 cm⁻¹, 3.7 km/s, 5.5 ps, 1.7%; branch 1 at q = (1/13, 0, 1/7), ×8, 16 cm⁻¹, 1.9 km/s, 12 ps, 1.5%; branch 21 at q = (1/13, 1/13, 3/7), ×8, 336 cm⁻¹, 8.9 km/s, 0.53 ps, 1.0%; branch 2 at q = (1/13, 0, 0), ×4, 15 cm⁻¹, 2.4 km/s, 7.4 ps, 0.9%; branch 1 at q = (1/13, 0, 0), ×4, 13 cm⁻¹, 2.2 km/s, 8.2 ps, 0.9%; branch 21 at q = (1/13, 1/13, 2/7), ×8, 346 cm⁻¹, 9.1 km/s, 0.44 ps, 0.9%. The modes nearest Γ also stand for the longer waves that the mesh misses, so their shares, and those of the lowest frequencies, depend on the mesh. The four-phonon rates are sampled at random, so the lifetime and share of a mode that is scattered mostly that way can be far off.", "It would be 28% higher without four-phonon scattering, the same with one isotope of each element, and 2% lower by relaxation times, which treat every collision as resisting the flow. Tunnelling between modes gives 20% of it, or 0.19 W/(m K), which is left out of the shares of the heat above. Our own correction for the longest sound waves, which phono3py's mesh samples poorly, gives 3% of the conductivity. In grains of 100 nm, whose walls scatter every phonon, it is 0.93 W/(m K), or 97% as much. That includes 0.19 W/(m K) of tunnelling, which was calculated again with the walls' scattering added to the modes' widths. Of the heat in those grains, tunnelling aside, half is carried below 283 cm⁻¹ and nine tenths below 402, and the lowest three branches carry 20%. With tunnelling, the conductivity within such a grain is 1.24 W/(m K) along a, 1.24 along b and 0.32 along c. Tunnelling isn't calculated again for the mean values without four-phonon scattering and with one isotope of each element, but is held at 0.19 W/(m K).", "By the fitted force constants, the lowest optical mode at Γ is 41 cm⁻¹, moving the atoms mostly perpendicular to c, with 64% of its kinetic energy on Ag and 31% on La; and the lowest mode of the waves that double the cell, at Z, is 30 cm⁻¹, moving the atoms mostly perpendicular to c, with 91% of its kinetic energy on Ag. Under 40 cm⁻¹ the fit can be off by tens of cm⁻¹, and can hide a weak instability. A mode can be low because its atoms are heavy, so these shares needn't show which atom is held most loosely.", "At 600 K its phonons are strongly damped. Heat then also shifts their frequencies, which is left out, and can change the value by a third or more.", "A separate calculation of its harmonic spectrum, by frozen waves, found no imaginary mode at its own wavevectors.", "The remaining notes are on the crystal's structure and ground state.", "The crystal's relaxation began in space group Pcca with 16 atoms in the primitive cell, and ended within 0.03 Å of the higher symmetry of space group P4/nmm."]}, "run_times": {"this_property": ["Drawing of randomly displaced supercells: 2 s on 4 vCPUs (AMD EPYC).", "r²SCAN single point, 84 runs: from 16 s (24 atoms, 12 k-points) to 42 s (40 atoms, 2×2×2 k-mesh) on 4 vCPUs (AMD EPYC), summing to 43 min.", "r²SCAN single point, 10 runs: from 14 s (40 atoms, 12 k-points) to 32 s (40 atoms, 3×3×3 k-mesh) on 16 vCPUs (AMD EPYC), summing to 3.2 min.", "r²SCAN DFPT permittivity and Born charges with their ground state (8 atoms, 100 k-points, further k-points of its own for the field's response): 64 s on 4 vCPUs (AMD EPYC).", "phono3py and FourPhonon, phonon Boltzmann transport with three-phonon scattering and randomly sampled four-phonon processes, after a fit of force constants to given forces (8 atoms, 1,183 three-phonon q-points): 2.8 min on 16 vCPUs (AMD EPYC).", "Together these used 4.5 vCPU-hours."]}}